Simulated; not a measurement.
{"title": "Br• breaking the Ge–Ge back bond of (*Ge)₂GeBr₂, on Ge(100)-(2×1), with one Br on each dimer atom (after 1 Br₂)", "sort": "a radical's attack on a back bond", "process": "chemical etching, by neutral molecules or atoms in a vacuum, with no ions, light or solvent", "equation": "(*Ge)₂GeBr₂ + Br(g) → Ge49–Br83–Ge42, with the radical bridging the two atoms whose bond has parted", "notation": "A star marks an atom that is bound to the rest of the solid, a dot a dangling bond, and (g) one molecule or atom in the gas.", "surface": "Ge(100)-(2×1), with one Br on each dimer atom. It was made from the H-ended face, with Br in place of each H. The surface had already been through (*Ge)₂(*GeBr)GeBr + Br₂(g) → (*Ge)₂GeBr₂ + *GeBr₂. Each earlier step gave the lowest such product that a search found, whatever its barrier. Br81 also leans on Ge52, at 2.7 Å, which the site's formula leaves out.", "molecules": ["Br, bromine atom"], "series": [{"series": "A radical breaks one of a surface atom's bonds (the surface: Ge(100)-(2×1), with one Br on each dimer atom; the site: 1; the bond: to *Ge (a back bond); the atom's end groups: Br₂; the atom's bonds to the solid: 2; the atom that the radical attacks: the reacting one; the earlier steps: 1 × Br₂)", "what_changes": "the etchant", "here": "Br"}, {"series": "A radical breaks one of a surface atom's bonds (the etchant: Br; the atom's end groups: Br₂; the atom's bonds to the solid: 2; the atom that the radical attacks: the reacting one; the earlier steps: 1 × Br₂; the kind of bond: one to the solid)", "what_changes": "the surface and its site", "here": "Ge(100)-(2×1), with one Br on each dimer atom; site 1; (*Ge)₂GeBr₂; bond to *Ge (a back bond)"}, {"series": "A radical breaks one of a surface atom's bonds (the etchant: Br; the surface: Ge(100)-(2×1), with one Br on each dimer atom; the site: 1; the atom's end groups at first: Br; the atom that the radical attacks: the reacting one; the kind of bond: one to the solid; the earlier steps' gas: Br₂)", "what_changes": "the number of earlier steps on that atom, and where an atom has unlike bonds the one that breaks", "here": "1, (*Ge)₂GeBr₂, bond to *Ge (a back bond)"}, {"series": "A radical breaks one of a surface atom's bonds (the etchant: X; the surface: Ge(100)-(2×1), with one X on each dimer atom; the site: 1; the bond: to *Ge (a back bond); the atom's end groups: X₂; the atom's bonds to the solid: 2; the atom that the radical attacks: the reacting one; the earlier steps: 1 × X₂)", "what_changes": "the halogen X", "here": "Br"}], "method": {"slab": "The slab was cut from the bulk crystal, with 7 atomic layers and an H-capped back. The lowest 2 layers and their H are held. For this record DFT relaxed all but the 32 held atoms of the slab's 82 (Ge₅₆H₁₆Br₁₀), in a periodic cell of 11.31 by 11.31 Å at 90° (1.28 nm²) that is 27.5 Å high.", "dft": "Plane-wave PAW DFT, with a cutoff of 510 eV (around which the plane waves fade out), a 2×2 mesh of k-points shifted from Γ by 0.5 and 0.5 of a step, Gaussian smearing of 0.01 eV and a dipole correction. Each gas is one molecule in a box, at the same cutoff. Structures were converged on r²SCAN+rVV10's own forces, to 0.03 eV/Å unless a doubt says otherwise, by our optimiser, in which a learned potential only chooses the next point. Each energy is then a single point with a search for lower electronic states, magnetic ones included. The values in HSE06-D3(BJ), rev-vdW-DF2 and RPBE are such single points on r²SCAN+rVV10's structures, and not those methods' own minima or saddles. RPBE has no dispersion term, so can put a state that dispersion binds, as it does a large adsorbed molecule, far too high.", "search": "Paths were searched with the potential PET-MAD (PET-MAD-S 1.6, learned from r²SCAN without spin), with D3(BJ) added. From 2 choices of reacting atoms it relaxed 113 poses with the bonds half made, tried to climb from 8 of them to saddles, and drove the bonds from 10 other starts, and found 5 paths, repeats included. The lowest paths, if any, were then tried in DFT. Each saddle has a negative curvature in DFT, and was followed down on both sides. A lower path, or another reaction altogether, may exist. Any barrier between the gas and the path's start wasn't searched for in DFT. Beside those counts, a second search from 24 new starts, with another learned potential, offered DFT two further paths. Paths that begin after some other reaction were refused. That was so for 9 of the first search's tries, so another reaction may come first. The lowest product was also sought by a second search, from new starts. Products with no other broken bond were also sought from every side of the bond. In a further try DFT led the etchant to the bond along 5 open lines, which PET-MAD had helped to choose. On a line, one of the etchant's atoms was held near points 0.2 Å apart while the rest relaxed roughly, and was then let go. Saddles were sought freely from the humps of any line that ended as asked. Of 5 starts, 4 gave the step's new bonds with no other change, and 1 took the etchant to another atom or bond. On 3 lines of the former, the saddle that was found led elsewhere. ", "clusters": "A value “on a cluster” is the slab's in HSE06-D3(BJ), plus the named method's less HSE06-D3(BJ)'s on H15Br6Ge12, which is cut from each structure around the reacting atoms, with H on its 15 cut bonds. A gas is its own cluster. Those runs are the DFT code's, all-electron and scalar-relativistic, with the functionals in x2c-TZVPPall with added diffuse functions, and with no counterpoise correction. Whatever the cluster leaves out, such as most of a molecule's binding by dispersion, stays the hybrid's. As a test of the cut, the change from r²SCAN+rVV10 to HSE06-D3(BJ) in the barrier differs by 0.02 eV between cluster and slab, or 6% of that value.", "zero_point_terms": "They are harmonic, from the vibrations of 10 atoms at and around the reacting bonds, with all the others held. ", "warnings": "The optimiser's points go through the program's interface for dynamics, which can warn of a trajectory's energy whenever the search jumps to an unrelated structure. A real change of electronic state at a given structure shows against its single point, and is then listed as a doubt."}, "known_errors": ["For five abstractions of H from silanes and germane by H or Br atoms in the gas, whose measured activation energies are 0.03 to 0.22 eV, r²SCAN+rVV10 and HSE06-D3(BJ) gave no barrier, and CCSD(T) on r²SCAN+rVV10's paths was 67% too low, so all missed our mark. The highest step of one atom's removal didn't predict the measured activation energies of eight whole etches of Si and SiO₂, and missed our mark. Three of those, all by halogens or their atoms, had a stage for which no path to a stable product was found, and the other five were off by 0.8 eV on average (about 80%).", "In a random 44 steps with a whole barrier, a harder search from another seed moved that by a mean 0.04 eV (3%), and lowered no highest saddle by over 0.05 eV, but in two it found only a barrier 0.3 or 0.5 eV (5 or 48%) higher. Of eight with a partial or stray path, it lowered one by 1.05 eV (75% of those barriers' mean). Of 11 with no barrier, it gave a saddle in one. ", "Energies are electronic ones, extrapolated to no smearing, with no zero-point, thermal or entropy terms and no spin–orbit coupling. They hold for this slab and coverage, and the slab's size wasn't varied for this case.", "A surface that earlier steps prepared may not be in its lowest form. ", "A radical's barrier depends on the side from which it comes, and even a harder search can miss the best side. "], "doubts": ["Semilocal DFT spreads an unpaired electron too widely, which usually lowers a radical's barriers, and can remove them.", "Spin–orbit coupling is left out. It lowers a free halogen atom more than a bound one, so energies from the gas are too low, slightly for Cl and most for I.", "Some of these results are doubtful; see the notes after them."], "reacting_bonds": {"mechanism_searched": "The radical binds to the reacting Ge atom, and the bond parts. An attack on the bond's other atom is another step.", "site_and_mechanism": "directly", "bonds_to_form": ["Ge49–Br83"], "bonds_to_break": ["Ge49–Ge42"]}, "outcome": "Two saddles were found on the path. A free etchant may well be drawn to another atom first.", "values": [{"quantity": "barrier", "definition": "The energy of saddle 1 less that of the adsorbed complex. It's the path's largest rise from a minimum to a later saddle. The path itself starts 0.07 eV above the latter, and no barrier between those two was calculated.", "eV": {"r²SCAN+rVV10": 0.36, "HSE06-D3(BJ)": 0.41, "rev-vdW-DF2": 0.25, "RPBE": 0.63, "ωB97M-V on a cluster": 0.68}}, {"quantity": "saddle's energy from the gas", "definition": "The energy of saddle 1 less that of the reactants apart. It's negative where the saddle lies below the gas's level.", "eV": {"r²SCAN+rVV10": -0.15, "HSE06-D3(BJ)": -0.04, "rev-vdW-DF2": -0.36, "RPBE": 0.43, "ωB97M-V on a cluster": 0.3}}, {"quantity": "reverse barrier", "definition": "The energy of saddle 1 less that of the path's end. It's the largest such rise on the way back from the path's end.", "eV": {"r²SCAN+rVV10": 1.33, "HSE06-D3(BJ)": 1.42, "rev-vdW-DF2": 1.05, "RPBE": 1.14, "ωB97M-V on a cluster": 1.77}}, {"quantity": "adsorption energy", "definition": "The energy of the adsorbed complex less that of the reactants apart. It's negative where the gas binds, before it reacts. Only places near the reacting sites were searched.", "eV": {"r²SCAN+rVV10": -0.51, "HSE06-D3(BJ)": -0.45, "rev-vdW-DF2": -0.61, "RPBE": -0.2, "ωB97M-V on a cluster": -0.38}}, {"quantity": "reaction energy", "definition": "The energy of the path's end less that of the reactants apart. It's negative where the step releases energy. The product is the minimum in which this path ends, and may not be the lowest.", "eV": {"r²SCAN+rVV10": -1.48, "HSE06-D3(BJ)": -1.46, "rev-vdW-DF2": -1.41, "RPBE": -0.71, "ωB97M-V on a cluster": -1.47}}], "notes": ["ωB97M-V on a cluster gave no energy for intermediate 1. A closed shell or a doublet on the cluster can't stand for the slab's spin."], "states": {"about": "All of these are r²SCAN+rVV10's, unless a key names another method. An atom's number is its place in the cell, and a bonded neighbour is any atom within about 1.3 times the sum of the covalent radii, which at a saddle can be a mere contact. Energies count from the surface before the step, with any arriving gas far away. An imaginary wavenumber is from DFT's curvature along a direction that the optimiser's model gave, so its size is a lower limit. Bader's charges are left out where their basins were doubtful, and on a slab with covalent bonds between like atoms, where their signs can mislead. Löwdin's are on another scale, and are too positive by the electrons that their orbitals miss, as their mean shows. Atoms' moments are Hirshfeld's. A slab's gap and edges are those of the whole thin slab at its k-points, surface states and underside included, so they aren't the material's own. Those points omit Γ, so they can overstate even the slab's gap, and serve only to compare states. The dipole is the whole cell's, and is positive where its positive end is on top.", "in_order": [{"state": "the surface before the step", "is": "a minimum", "lengths_Å": {"Ge49–Ge42": 2.41}, "bonded_neighbours_Å": {"Ge42": "Ge49 2.41, Ge37 2.43, Ge34 2.43, Ge50 2.43", "Ge49": "Br73 2.29, Br81 2.39, Ge42 2.41, Ge41 2.43"}, "loewdin_charges_e": {"Ge42": -0.01, "Ge49": 0.38, "mean of all atoms": 0.03}, "gap_eV": {"r²SCAN+rVV10": 1.07, "HSE06-D3(BJ)": 1.46}, "band_edges_from_the_vacuum_eV": {"r²SCAN+rVV10": {"highest_filled": -5.97, "lowest_empty": -4.9}, "HSE06-D3(BJ)": {"highest_filled": -6.2, "lowest_empty": -4.74}}, "dipole_e_Å": -0.88}, {"state": "the arriving gas", "is": "an atom of Br", "bonded_neighbours_Å": {"Br83": "none"}, "loewdin_charges_e": {"Br83": 0.01, "mean of all atoms": 0.01}, "moments_muB": {"molecule": 1.0, "Br83": 1.0}}, {"state": "the adsorbed complex", "is": "a minimum off the path, the lowest that was found with the gas whole, which may lie at another site", "energy_eV": -0.51, "lengths_Å": {"Br83–Br77": 2.88, "Br83–Br81": 3.47}, "bonded_neighbours_Å": {"Br77": "Ge53 2.34", "Br81": "Ge49 2.39, Ge52 2.68", "Br83": "none"}, "loewdin_charges_e": {"Br77": 0.01, "Br81": 0.02, "Br83": -0.22, "mean of all atoms": 0.03}, "moments_muB": {"cell": 1.0, "Br83": 0.67, "Br77": 0.21}, "gap_eV": {"r²SCAN+rVV10": 0.51, "HSE06-D3(BJ)": 1.02}, "dipole_e_Å": -1.15}, {"state": "the path's start", "is": "a minimum", "energy_eV": -0.44, "lengths_Å": {"Ge49–Br83": 4.79, "Ge49–Ge42": 2.41}, "other_bonds_since_the_reactants": "Br74–Br83 formed"}, {"state": "saddle 1", "is": "a saddle", "energy_eV": -0.15, "lengths_Å": {"Ge49–Br83": 2.75, "Ge49–Ge42": 2.5}, "angles_deg": {"Ge42–Ge49–Br83": 87}, "imaginary_wavenumber_per_cm": 80, "bonded_neighbours_Å": {"Ge42": "Ge34 2.44, Ge50 2.46, Ge37 2.47, Ge49 2.50", "Ge49": "Br81 2.35, Br73 2.41, Br83 2.75, Ge41 2.46, Ge42 2.50", "Br83": "Ge49 2.75"}, "loewdin_charges_e": {"Ge42": 0.02, "Ge49": 0.41, "Br83": -0.17, "mean of all atoms": 0.03}, "moments_muB": {"cell": 1.0, "Br83": 0.42, "Br74": 0.25}, "gap_eV": {"r²SCAN+rVV10": 0.15, "HSE06-D3(BJ)": 0.51}, "dipole_e_Å": -0.86}, {"state": "intermediate 1", "is": "a minimum", "energy_eV": -0.7, "lengths_Å": {"Ge49–Br83": 2.37, "Ge49–Ge42": 2.65}, "bonded_neighbours_Å": {"Ge42": "Ge34 2.44, Ge37 2.44, Ge50 2.48, Ge49 2.65", "Ge49": "Br81 2.32, Br83 2.37, Br73 2.44, Ge41 2.54, Ge42 2.65", "Br83": "Ge49 2.37"}, "loewdin_charges_e": {"Ge42": 0.01, "Ge49": 0.43, "Br83": -0.12, "mean of all atoms": 0.03}, "gap_eV": {"r²SCAN+rVV10": 0.0, "HSE06-D3(BJ)": 0.0}, "dipole_e_Å": -0.91}, {"state": "saddle 2", "is": "a saddle", "energy_eV": -0.69, "lengths_Å": {"Ge49–Br83": 2.33, "Ge49–Ge42": 3.61}, "angles_deg": {"Ge42–Ge49–Br83": 56}, "imaginary_wavenumber_per_cm": 13, "bonded_neighbours_Å": {"Ge42": "Ge34 2.43, Ge37 2.43, Ge50 2.44", "Ge49": "Br81 2.27, Br73 2.30, Br83 2.33, Ge41 2.44", "Br83": "Ge49 2.33"}, "loewdin_charges_e": {"Ge42": -0.01, "Ge49": 0.52, "Br83": -0.04, "mean of all atoms": 0.03}, "moments_muB": {"cell": 1.0, "Ge42": 0.42}, "gap_eV": {"r²SCAN+rVV10": 0.56, "HSE06-D3(BJ)": 0.87}, "dipole_e_Å": -0.83, "other_bonds_since_the_reactants": "Ge52–Br81 parted"}, {"state": "the path's end", "is": "a minimum", "energy_eV": -1.48, "lengths_Å": {"Ge49–Br83": 2.36, "Ge49–Ge42": 3.87}, "bonded_neighbours_Å": {"Ge42": "Ge34 2.44, Ge50 2.44, Ge37 2.46, Br83 2.89", "Ge49": "Br73 2.33, Br81 2.33, Br83 2.36, Br82 2.92, Ge41 2.53", "Br83": "Ge49 2.36, Ge42 2.89"}, "loewdin_charges_e": {"Ge42": 0.01, "Ge49": 0.51, "Br83": -0.05, "mean of all atoms": 0.03}, "moments_muB": {"cell": 1.0, "Ge42": 0.37}, "gap_eV": {"r²SCAN+rVV10": 0.55, "HSE06-D3(BJ)": 0.87}, "dipole_e_Å": -0.87, "other_bonds_since_the_reactants": "Ge42–Br83 and Ge49–Br82 formed, and Ge52–Br81 parted"}]}, "structures": {"about": "Positions in Å of the reacting groups and the atoms that hold them, with the vacuum along +z. The minima and saddles are r²SCAN+rVV10's. The slab is periodic in its plane, so two bonded atoms may be printed a cell apart.", "the path's start": "Ge34 5.60 8.56 12.63; Ge37 8.47 5.63 12.44; Ge41 4.31 4.11 13.94; Ge42 7.15 7.12 13.82; Ge49 5.78 5.63 15.13; Ge50 8.96 8.04 15.17; Br73 4.47 6.82 16.56; Br74 8.13 8.69 17.26; Br81 7.29 4.73 16.76; Br82 8.04 1.62 17.62; Br83 7.00 7.26 19.47", "saddle 1": "Ge34 5.62 8.54 12.63; Ge37 8.38 5.66 12.55; Ge41 4.32 4.16 13.96; Ge42 7.03 7.12 14.02; Ge49 5.46 5.77 15.42; Ge50 9.01 8.04 15.16; Br73 3.34 5.85 16.55; Br74 8.54 8.76 17.34; Br81 6.71 4.30 16.76; Br82 8.39 1.93 17.86; Br83 5.82 7.66 17.38", "saddle 2": "Ge34 5.62 8.49 12.64; Ge37 8.43 5.68 12.44; Ge41 4.22 4.14 14.06; Ge42 7.05 7.01 13.94; Ge49 4.61 5.43 16.09; Ge50 8.89 8.05 15.15; Br73 2.48 5.48 16.97; Br74 8.37 8.69 17.30; Br81 5.97 4.36 17.56; Br82 8.29 2.23 17.79; Br83 5.34 7.63 16.31", "the path's end": "Ge34 5.66 8.48 12.64; Ge37 8.46 5.66 12.43; Ge41 4.23 4.12 14.19; Ge42 7.00 6.93 13.96; Ge49 4.60 5.20 16.45; Ge50 8.86 7.97 15.15; Br73 2.31 5.47 16.73; Br74 8.44 8.62 17.33; Br81 5.05 4.57 18.65; Br82 7.46 4.61 16.40; Br83 5.42 7.40 16.33"}, "notes_on_the_results": {"doubts": ["The layer is crowded, with a Br of the reacting atom 3.09 Å from another atom's, and the energies include that strain or its relief.", "By the path's end, Ge52–Br81 parted too. The equation doesn't show that, and the energies include it.", "In intermediate 1 the total moment doesn't fit the number of electrons, since levels are partly filled over the k-points. That is no true spin state of one reacting site.", "Before the step Br81 bridges the reacting atom and another, which the site's formula doesn't show."]}, "run_times": ["r²SCAN+rVV10 relaxation, with the learned potential PET-MAD choosing the steps, 16 runs (80 to 83 atoms): 38 to 1,878 s each on 16 vCPUs (AMD EPYC, AMD EPYC 9755, Intel Xeon).", "r²SCAN+rVV10 single point, with a search for lower electronic states, 29 runs (80 to 83 atoms): 90 to 731 s each on 16 vCPUs (AMD EPYC, AMD EPYC 9755, Intel Xeon, Intel Xeon 6975P-C).", "search for the lowest product with the learned potential PET-MAD and D3(BJ), 2 runs (82 to 83 atoms): 228 to 277 s each on 16 vCPUs (AMD EPYC, Intel Xeon).", "r²SCAN+rVV10 relaxation of a molecule in the DFT code, with the learned potential PET-MAD choosing the steps, 2 runs (1 to 2 atoms): 9 to 67 s each on 8 vCPUs (AMD EPYC).", "r²SCAN+rVV10 single point of a molecule in the DFT code, with a search for lower electronic states, 2 runs (1 to 2 atoms): 12 to 63 s each on 8 vCPUs (AMD EPYC).", "relaxations with the learned potential PET-MAD and D3(BJ) (82 atoms): 109 s on 8 vCPUs (Intel Xeon).", "search for the step's paths with the learned potential PET-MAD and D3(BJ) (83 atoms): 1,336 s on 16 vCPUs (Intel Xeon).", "starts for a second search with the learned potential PET-MAD and D3(BJ) (83 atoms): 262 s on 8 vCPUs (AMD EPYC).", "searches for saddles and their ends with a learned potential, and not DFT (83 atoms): 293 s on one shared H100.", "single points on a second search's paths with the learned potential PET-MAD and D3(BJ) (83 atoms): 64 s on 4 vCPUs (Intel Xeon).", "r²SCAN+rVV10 search for saddles and their ends in the DFT code, with the learned potential PET-MAD choosing the steps, 2 runs (83 atoms): 5,869 to 19,707 s each on 16 vCPUs (Intel Xeon, Intel Xeon 6975P-C).", "first guesses at the step's saddles with the learned potential PET-MAD and D3(BJ) (83 atoms): 130 s on 16 vCPUs (Intel Xeon).", "relaxations with a learned potential, and not DFT (83 atoms): 32 s on one shared H100.", "checks of the proposed structures with the learned potential PET-MAD and D3(BJ) (83 atoms): 16 s on 8 vCPUs (Intel Xeon).", "rev-vdW-DF2 single point of a molecule in the DFT code, with a search for lower electronic states (1 atoms): 55 s on 8 vCPUs (AMD EPYC).", "RPBE single point of a molecule in the DFT code, with a search for lower electronic states (1 atoms): 26 s on 8 vCPUs (AMD EPYC).", "HSE06-D3(BJ) single point of a molecule in the DFT code, with a search for lower electronic states (1 atoms): 24 s on 8 vCPUs (AMD EPYC).", "rev-vdW-DF2 single point, with a search for lower electronic states, 3 runs (82 to 83 atoms): 151 to 358 s each on 16 vCPUs (AMD EPYC, AMD EPYC 9755, Intel Xeon).", "RPBE single point, with a search for lower electronic states, 3 runs (82 to 83 atoms): 114 to 522 s each on 16 vCPUs (AMD EPYC, Intel Xeon 6975P-C, Intel Xeon Platinum 8259CL).", "HSE06-D3(BJ) single point, with a search for lower electronic states, 3 runs (82 to 83 atoms): 26 to 29 s each on one H100.", "rev-vdW-DF2 single points on 4 structures in the DFT code, with a search for lower electronic states (83 atoms): 421 s on 16 vCPUs (AMD EPYC).", "RPBE single points on 4 structures in the DFT code, with a search for lower electronic states (83 atoms): 410 s on 16 vCPUs (AMD EPYC).", "HSE06-D3(BJ) single points on 4 structures in the DFT code, with a search for lower electronic states (83 atoms): 114 s on one H100.", "r²SCAN+rVV10 force constants by finite differences in the DFT code, 19 runs (82 to 83 atoms): 1,097 to 3,977 s each on 16 vCPUs (AMD EPYC, AMD EPYC 9755, Intel Xeon, Intel Xeon 6975P-C, Intel Xeon Platinum 8488C).", "r²SCAN+rVV10 force constants by finite differences in the DFT code (1 atoms): 67 s on 8 vCPUs (AMD EPYC).", "search for open lines to the bond with the learned potential PET-MAD and D3(BJ) (83 atoms): 319 s on 16 vCPUs (AMD EPYC).", "r²SCAN+rVV10 search for a direct attack in the DFT code, with the learned potential PET-MAD choosing the steps, 5 runs (83 atoms): 1,991 to 9,064 s each on 16 vCPUs (AMD EPYC, AMD EPYC 9755).", "search for an intact product with the learned potential PET-MAD and D3(BJ) (83 atoms): 285 s on 16 vCPUs (Intel Xeon).", "rev-vdW-DF2 single points on 6 structures in the DFT code, with a search for lower electronic states (83 atoms): 1,643 s on 16 vCPUs (AMD EPYC 9755).", "RPBE single points on 6 structures in the DFT code, with a search for lower electronic states (83 atoms): 1,436 s on 16 vCPUs (AMD EPYC 9755).", "HSE06-D3(BJ) single points on 6 structures in the DFT code, with a search for lower electronic states (83 atoms): 164 s on one H100.", "r²SCAN+rVV10 search for a saddle and its ends in the DFT code, with the learned potential PET-MAD choosing the steps, 2 runs (83 atoms): 3,043 to 3,380 s each on 16 vCPUs (AMD EPYC 9755).", "r²SCAN+rVV10 chain of points between two minima in the DFT code, with the learned potential PET-MAD choosing the steps (83 atoms): 435 s on 16 vCPUs (AMD EPYC).", "rev-vdW-DF2 single points on 5 structures in the DFT code, with a search for lower electronic states (83 atoms): 1,935 s on 16 vCPUs (AMD EPYC).", "RPBE single points on 5 structures in the DFT code, with a search for lower electronic states (83 atoms): 844 s on 16 vCPUs (AMD EPYC).", "HSE06-D3(BJ) single points on 5 structures in the DFT code, with a search for lower electronic states (83 atoms): 119 s on one H100.", "single points of a molecule or a capped cluster in HSE06-D3(BJ), ωB97M-V, r²SCAN+rVV10, in a triple-zeta basis, in the DFT code, 5 runs (32 to 33 atoms): 81 to 685 s each on 16 vCPUs (AMD EPYC 9755, Intel Xeon 6975P-C).", "single points of a molecule or a capped cluster in HSE06-D3(BJ), ωB97M-V, r²SCAN+rVV10, in a triple-zeta basis, in the DFT code (1 atoms): 3 s on 8 vCPUs (AMD EPYC)."]}